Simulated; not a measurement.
{"guest": "H", "face": "NiSi(111)", "about": "H in place of Ni, from the face inwards. That bears on whether it gathers at the face of a growing film of NiSi, or is buried in it. The face was cut from the crystal with a = 5.16, b = 3.36, c = 5.60 Å, with Ni and Si outermost.", "method": "Plane-wave PAW DFT in VASP 6.6.1, with its usual datasets at 450 eV. rev-vdW-DF2 made the structures, from the proposals of the learned potential PET-MAD. RPBE, BEEF-vdW and r²SCAN+rVV10 are single points on those, with all lengths scaled to each one's own lattice. The face is an ideal one, in a small cell with no other defect, and energies are electronic unless they say otherwise. The slab is Ni36Si40, 10.7 Å thick with its lowest 26 atoms held, in a cell of 0.77 nm² by 24.3 Å. Its k-mesh is 2×3 shifted for structures and 4×5 shifted for energies, which are extrapolated from a Gaussian smearing of 0.2 eV, and have a dipole correction. The slab's runs have no spin, and each state was tested for a magnet from one start in rev-vdW-DF2. As the clean slab relaxed, an atom moved by 0.33 Å from the ideal cut. Against rev-vdW-DF2's, lengths are +1.0% in RPBE, +0.5% in BEEF-vdW, -0.8% in r²SCAN+rVV10. The guest is counted from ½ H2, in the gas, and the atom that it replaces from ferromagnetic solid Ni, which needn't be in equilibrium with this compound.", "search": "One Ni atom was replaced in each of 4 of its planes. At each site, PET-MAD relaxed 32 starts up to 1.5 Å off the site, and DFT the lowest one or two that stayed within 2.4 Å of it and left the other atoms on theirs. Any structure in which whole planes of the film had slid was set aside, even if lower, since these values are for the unfaulted film. The guest may be lower between the atoms, on top of the face, or where a neighbour has filled the site, none of which is sought here, and nor is any barrier.", "known_errors": ["Our check against measurements, mostly quoted ones, had only lone atoms in pure metals, with no halogen and only two on a lattice site. It added the interstitials' zero-point energies. For the deepest H's energy against the enthalpy of solution in the bulk, in 14 cases (H), rev-vdW-DF2 was off by a mean 0.11 eV (24% of their mean size), and by 21% in the changes between them, which met our mark. The first figure is 42% in RPBE, 52% in BEEF-vdW and 23% in r²SCAN+rVV10. For the face's state against the deepest, beside the enthalpy of segregation, in 15 cases (C, S, Si and H), rev-vdW-DF2 was off by a mean 0.29 eV (23% of their mean size), and by 56% in the changes between them, which missed our mark. The first figure is 25% in RPBE, 25% in BEEF-vdW and 30% in r²SCAN+rVV10. Those on a lattice site were off by 0.70 eV (50%) and 0.75 eV (79%), against measurements that we had marked beforehand as weak.", "In random samples, the differences between a case's states and tops moved by a mean 0.01 eV (1% of their mean size) and at most 0.10 eV, in 174 cases, with two more k-points each way in rev-vdW-DF2. Lone atoms' formation energies then moved by a mean 0.01 eV (1% of their mean size) and at most 0.14 eV, in 171 cases. The Bader charges' grid wasn't tested.", "Our DFT code, a second code with its own datasets, differed on the energies between states and tops by a mean 0.02 eV (1% of their mean size) and at most 0.14 eV, in 122 cases, and in r²SCAN+rVV10 by a mean 0.02 eV (1% of their mean size) and at most 0.15 eV, in 122 cases. It didn't repeat the formation energies.", "On lattice sites, a larger slab moved those differences in rev-vdW-DF2 by a mean 0.11 eV (13% of their mean size) and at most 0.53 eV, in 18 cases, and the formation energies by a mean 0.09 eV (5% of their mean size) and at most 0.59 eV, in 20 cases.", "Between the atoms, a larger slab moved those differences in rev-vdW-DF2 by a mean 0.08 eV (4% of their mean size) and at most 0.37 eV, in 9 cases, and the formation energies by a mean 0.05 eV (4% of their mean size) and at most 0.20 eV, in 9 cases.", "With three times the starts, on the same potential, 1 of 119 states and 1 of 15 tops were new or over 0.05 eV lower."], "sites": [{"site_under_the_outermost_atoms_Å": 0.3, "the_guest_lies": "at the side of the vacancy, whose own cost these energies include", "formation_energy_eV": {"rev-vdW-DF2": 0.95, "RPBE": 1.0, "BEEF-vdW": 0.95, "r²SCAN+rVV10": 0.9, "range": "0.10 eV, 11% of their mean size", "signs": "agree"}, "energy_over_that_at_4.0_Å_eV": {"rev-vdW-DF2": -1.43, "RPBE": -1.49, "BEEF-vdW": -1.66, "r²SCAN+rVV10": -1.61, "range": "0.23 eV, 15% of their mean size", "signs": "agree"}, "in_rev-vdW-DF2": {"move_off_the_site_Å": 2.28, "height_over_the_clean_face's_outermost_atoms_Å": 1.21, "nearest_neighbours_Å": {"Si": [1.51]}, "bader_charge_e": -0.58, "largest_move_of_a_film_atom_Å": 0.35, "it_and_its_neighbours_Å": "H 0.00 0.00 1.21; Si 0.36 -0.37 -0.21"}}, {"site_under_the_outermost_atoms_Å": 0.5, "the_guest_lies": "at the side of the vacancy, whose own cost these energies include", "formation_energy_eV": {"rev-vdW-DF2": 1.4, "RPBE": 1.46, "BEEF-vdW": 1.41, "r²SCAN+rVV10": 1.39, "range": "0.07 eV, 5% of their mean size", "signs": "agree"}, "energy_over_that_at_4.0_Å_eV": {"rev-vdW-DF2": -0.98, "RPBE": -1.04, "BEEF-vdW": -1.2, "r²SCAN+rVV10": -1.12, "range": "0.22 eV, 20% of their mean size", "signs": "agree"}, "in_rev-vdW-DF2": {"move_off_the_site_Å": 1.49, "height_over_the_clean_face's_outermost_atoms_Å": 0.18, "nearest_neighbours_Å": {"Si": [1.52]}, "bader_charge_e": -0.6, "largest_move_of_a_film_atom_Å": 0.92, "it_and_its_neighbours_Å": "H 0.00 0.00 0.18; Si -1.29 0.34 -0.55"}}, {"site_under_the_outermost_atoms_Å": 1.7, "the_guest_lies": "at the side of the vacancy, whose own cost these energies include", "formation_energy_eV": {"rev-vdW-DF2": 1.79, "RPBE": 1.91, "BEEF-vdW": 1.98, "r²SCAN+rVV10": 1.86, "range": "0.19 eV, 10% of their mean size", "signs": "agree"}, "energy_over_that_at_4.0_Å_eV": {"rev-vdW-DF2": -0.59, "RPBE": -0.59, "BEEF-vdW": -0.63, "r²SCAN+rVV10": -0.65, "range": "0.06 eV, 10% of their mean size", "signs": "agree"}, "in_rev-vdW-DF2": {"move_off_the_site_Å": 1.42, "height_over_the_clean_face's_outermost_atoms_Å": -0.88, "nearest_neighbours_Å": {"Ni": [1.61], "Si": [1.76]}, "bader_charge_e": -0.41, "largest_move_of_a_film_atom_Å": 0.29, "it_and_its_neighbours_Å": "H 0.00 0.00 -0.88; Ni 1.22 -0.92 -1.37; Si -0.79 -1.17 0.17"}}, {"site_under_the_outermost_atoms_Å": 4.0, "the_guest_lies": "at the side of the vacancy, whose own cost these energies include", "formation_energy_eV": {"rev-vdW-DF2": 2.38, "RPBE": 2.5, "BEEF-vdW": 2.61, "r²SCAN+rVV10": 2.51, "range": "0.23 eV, 9% of their mean size", "signs": "agree"}, "in_rev-vdW-DF2": {"move_off_the_site_Å": 1.16, "height_over_the_clean_face's_outermost_atoms_Å": -3.9, "nearest_neighbours_Å": {"Ni": [1.58], "Si": [1.73]}, "bader_charge_e": -0.39, "largest_move_of_a_film_atom_Å": 0.14, "it_and_its_neighbours_Å": "H 0.00 0.00 -3.90; Ni -1.35 0.76 -4.23; Si -0.65 -0.77 -2.49"}}], "doubts": ["Some of these results are doubtful; see the notes after them."], "notes_on_the_results": {"doubts": ["The state at 0.5 Å isn't the lowest that was found. A structure with the guest over 2.4 Å from the site lies 0.32 eV lower, in rev-vdW-DF2 on the structures' mesh, and such structures weren't sought for themselves."]}, "run_times": ["rev-vdW-DF2 single points on a crystal at several volumes in VASP, 2 runs (1 to 8 atoms): 356 to 1,259 s each on 16 vCPUs (AMD EPYC).", "RPBE single points on a crystal at several volumes in VASP, 2 runs (1 to 8 atoms): 41 to 200 s each on 16 vCPUs (AMD EPYC).", "BEEF-vdW single points on a crystal at several volumes in VASP, 2 runs (1 to 8 atoms): 380 to 592 s each on 16 vCPUs (AMD EPYC).", "r²SCAN+rVV10 single points on a crystal at several volumes in VASP, 2 runs (1 to 8 atoms): 106 to 719 s each on 16 vCPUs (AMD EPYC).", "a search with the learned potential PET-MAD, 5 runs (76 atoms): 59 to 100 s each on 16 vCPUs (AMD EPYC).", "rev-vdW-DF2 relaxation of a slab in VASP, with the learned potential PET-MAD choosing the steps, 10 runs (76 atoms): 494 to 825 s each on 16 vCPUs (AMD EPYC, Intel Xeon).", "rev-vdW-DF2 single point on a slab in VASP, with Bader's charges by critic2, 5 runs (76 atoms): 589 to 939 s each on 16 vCPUs (AMD EPYC, Intel Xeon).", "RPBE, BEEF-vdW and r²SCAN+rVV10 single points on a slab in VASP, 5 runs (76 atoms): 3,196 to 5,948 s each on 16 vCPUs (AMD EPYC, Intel Xeon).", "rev-vdW-DF2 test for spin in VASP, 5 runs (76 atoms): 1,807 to 6,843 s each on 16 vCPUs (AMD EPYC, Intel Xeon).", "rev-vdW-DF2 relaxation of a molecule, and its single points in four functionals, in VASP (2 atoms): 132 s on 16 vCPUs (AMD EPYC)."]}